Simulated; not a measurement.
{"formula": "ZnSiP2", "space_group": "I-42d", "property": "shifts of the vibrations at Γ with pressure", "method": {"name": "harmonic modes at Γ, from force constants by perturbation theory in r²SCAN, in cells with 2% less and more volume, with the shape and atoms relaxed", "program": "The DFT code, with our own scripts for the modes and their slopes", "known_error": "In our tests on 14 insulators without moments, half of 62 measured slopes, all under 10 cm⁻¹ per GPa, were met within 0.4, and nine in ten within 1.1."}, "notes": ["A Grüneisen parameter is −d ln ν/d ln V, and a slope is that times the frequency over the bulk modulus, both at zero pressure and 0 K.", "In our tests, two codes' Grüneisen parameters differed by up to 0.15 for lines above 170 cm⁻¹, and mostly by up to 0.4 for those from 90 to 150, and none under 90 was compared. For a line near 90 cm⁻¹ that pressure softens fast, they were −5.9 and −4.4.", "Polar modes are taken at their transverse frequencies.", "The remaining notes are on the crystal's structure and ground state.", "The gap in r²SCAN is typically 20 to 30% too narrow, by our tests."], "values": {"highest_mode_slope_cm-1_per_GPa": 6.9, "highest_mode_gruneisen_parameter": 1.33, "least_gruneisen_parameter_of_modes_from_50_cm-1": -0.5, "modes": [{"frequency_cm-1": 109, "symmetry": "E", "allowed_in": "Raman and infrared", "gruneisen_parameter": -0.5, "slope_cm-1_per_GPa": -0.6, "kinetic_energy_and_motion": "Zn 75%, P 21%"}, {"frequency_cm-1": 135, "symmetry": "B1", "allowed_in": "Raman", "gruneisen_parameter": 0.6, "slope_cm-1_per_GPa": 0.9, "kinetic_energy_and_motion": "Zn 84%"}, {"frequency_cm-1": 151, "symmetry": "B2", "allowed_in": "Raman and infrared", "gruneisen_parameter": 0.4, "slope_cm-1_per_GPa": 0.7, "kinetic_energy_and_motion": "Zn 44%, Si 31%, P 25%"}, {"frequency_cm-1": 188, "symmetry": "E", "allowed_in": "Raman and infrared", "gruneisen_parameter": 0.52, "slope_cm-1_per_GPa": 1.0, "kinetic_energy_and_motion": "Zn 36%, P 33%, Si 31%"}, {"frequency_cm-1": 262, "symmetry": "E", "allowed_in": "Raman and infrared", "gruneisen_parameter": 0.94, "slope_cm-1_per_GPa": 2.6, "kinetic_energy_and_motion": "P 40%, Si 32%, Zn 28%; stretches Zn–P"}, {"frequency_cm-1": 326, "symmetry": "E", "allowed_in": "Raman and infrared", "gruneisen_parameter": 1.59, "slope_cm-1_per_GPa": 5.5, "kinetic_energy_and_motion": "P 81%, Zn 19%; stretches Zn–P"}, {"frequency_cm-1": 327, "symmetry": "A2", "allowed_in": "neither Raman nor infrared", "gruneisen_parameter": 1.18, "slope_cm-1_per_GPa": 4.1, "kinetic_energy_and_motion": "P 100%; stretches Zn–P"}, {"frequency_cm-1": 334, "symmetry": "B1", "allowed_in": "Raman", "gruneisen_parameter": 0.69, "slope_cm-1_per_GPa": 2.5, "kinetic_energy_and_motion": "P 53%, Si 31%, Zn 16%; stretches Zn–P"}, {"frequency_cm-1": 337, "symmetry": "A1", "allowed_in": "Raman", "gruneisen_parameter": 1.25, "slope_cm-1_per_GPa": 4.5, "kinetic_energy_and_motion": "P 100%; stretches Zn–P"}, {"frequency_cm-1": 346, "symmetry": "B2", "allowed_in": "Raman and infrared", "gruneisen_parameter": 1.17, "slope_cm-1_per_GPa": 4.3, "kinetic_energy_and_motion": "P 81%; stretches Zn–P"}, {"frequency_cm-1": 387, "symmetry": "A2", "allowed_in": "neither Raman nor infrared", "gruneisen_parameter": 1.2, "slope_cm-1_per_GPa": 5.0, "kinetic_energy_and_motion": "P 100%; stretches Si–P"}, {"frequency_cm-1": 457, "symmetry": "E", "allowed_in": "Raman and infrared", "gruneisen_parameter": 1.35, "slope_cm-1_per_GPa": 6.6, "kinetic_energy_and_motion": "Si 58%, P 41%; stretches Si–P"}, {"frequency_cm-1": 464, "symmetry": "B1", "allowed_in": "Raman", "gruneisen_parameter": 1.34, "slope_cm-1_per_GPa": 6.7, "kinetic_energy_and_motion": "Si 63%, P 37%; stretches Si–P"}, {"frequency_cm-1": 487, "symmetry": "E", "allowed_in": "Raman and infrared", "gruneisen_parameter": 1.24, "slope_cm-1_per_GPa": 6.5, "kinetic_energy_and_motion": "Si 56%, P 44%; stretches Si–P"}, {"frequency_cm-1": 487, "symmetry": "B2", "allowed_in": "Raman and infrared", "gruneisen_parameter": 1.33, "slope_cm-1_per_GPa": 6.9, "kinetic_energy_and_motion": "P 54%, Si 46%; stretches Si–P"}], "bulk_modulus_GPa": 94, "percent_change_of_axes_for_1_percent_of_volume": {"a": 0.34, "c": 0.31}}, "measured": ["Measured: bulk modulus 97.5 GPa (powder)."], "structure": {"cell": {"a": 5.378, "c": 10.466}, "sites": [["Zn", "4a", 0, 0, 0], ["Si", "4b", 0, 0, 0.5], ["P", "8d", 0.2668, 0.25, 0.125]], "relaxed_in": "r²SCAN", "starting_structure": "a calculated one from the Open Quantum Materials Database"}, "ground_state": {"method": "r²SCAN", "program": "dft", "energy_above_hull_meV_per_atom": 0, "magnetic_order": "none"}, "notes_on_the_results": {"notes": ["A separate calculation of its harmonic spectrum, by frozen waves, found no imaginary mode at its own wavevectors."]}, "run_times": {"this_property": ["r²SCAN relaxation in a fixed cell, 5 runs (8 atoms, 245 k-points): from 9 s (1 step) to 12 s (2 steps) on 4 vCPUs (AMD EPYC), summing to 55 s.", "r²SCAN DFPT Γ-point phonons with their ground state, 3 runs (8 atoms, 5×5×5 k-mesh): 13 to 15 s each on 16 vCPUs (AMD EPYC), summing to 42 s.", "Together these used 15 vCPU-minutes."]}}